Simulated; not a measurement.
{"material": "PdSn₄ on AlGaSb₂(110)", "family": "metallic compounds on III–V and II–VI semiconductors", "design": {"semiconductor": "AlGaSb2", "face": "(110)", "contact": "PdSn4"}, "name": "PdSn₄ on AlGaSb₂(110)", "semiconductor": "AlGaSb2", "semiconductor_face": "(110)", "contact": "PdSn4", "contact_structure": "relaxed from COD 1536196", "contact_space_group": "Ccce", "spin": "none, so any magnetic order is left out", "terminating_element": null, "segregated_element": null, "method": "Periodic cells of alternating semiconductor and contact, each with two interfaces and its own orientation of the contact, which takes the strain. The learned potential PET-MAD chose each cell's endings and arrangement. Our DFT code then relaxed all but the semiconductor's middle in r²SCAN (PAW, 480 eV). A barrier joins r²SCAN's Fermi level to the bulk's HSE06 band edges through the electrostatic potential in that middle, with spin–orbit coupling in the valence edge. It and the interface energy are means of the cell's two interfaces. The interface energy is against the bulk semiconductor and the strained contact, whose strain energy is the learned potential's, at the chemical potentials given, which are in the middle of any range that is left free, and against the pure element for any added atoms. That with no reservoir has each cell at the potentials that favour it least, of those that the two crystals allow with the difference between the two mixed elements held as given. A relaxation has settled once its forces are under 0.12 eV/Å and the next step promises under 0.03 eV, or once they are under 0.35 eV/Å and two steps have gained under 0.03 eV.", "check_against_measurements": {"summary": "This method failed its comparison with measurements on such contacts. Against 47 published barriers of cleanly laid contacts on III–V crystals, nearly all pure metals and two on an antimony-covered face, it was 0.30 eV off (root mean square), and 0.19 eV too low on average. The difference between two contacts on one crystal was 0.22 eV off, which is worse than the 0.17 eV of predicting none, though the difference between two semiconductors under one metal did beat that. These compounds, the ordered alloys and interface energies are unchecked. So these values are this method's, and aren't known to be a real contact's.", "properties": {}}, "notes": ["every interface is clean and at 0 K; the search lets the outer 3 to 4 Å of each crystal mix, which for a reactive metal can take up most or all of the contact, as that may be only 11 Å thick", "the search is short and can miss the lowest arrangement, and the barriers have no image lowering or band bending", "the k-mesh is shifted to leave out the zone's centre, so states at a band's very edge aren't sampled; a negative barrier means that the Fermi level lies in the band, and its size is rough", "VASP supplied the band edges' small steps from the k-mesh to the true extrema, and the spin–orbit shift", "the two mixed elements' chemical potentials differ as the energies of formation of AlSb and GaSb do, or as nearly as the contact allows", "AlGaSb₂ is an ordered crystal, which stands for the alloy with equal parts", "a parent compound's calculated gap is 0.2 to 0.4 eV too narrow, so this crystal's is probably narrower than the real alloy's"], "electron_barrier_eV": 0.48, "hole_barrier_eV": 0.36, "hse06_band_gap_eV": 0.85, "interface_energy_J_per_m2": 0.47, "interface_energy_with_no_reservoir_J_per_m2": 0.53, "values_are": "means over the cells", "cells_without_a_result": 0, "barrier_standard_error_eV": 0.07, "barrier_standard_error_is": "from the 0.14 eV by which such a contact's cells usually scatter", "chemical_potentials_against_the_elements_eV": {"Al": -0.3, "Ga": -0.23, "Sb": -0.23, "Pd": -0.63, "Sn": -0.16}, "cells": [{"contact_face": "(010)", "contact_strains_percent": [0.7, -4.4], "area_angstrom2": 80.4, "formula": "Al18Ga21Pd12Sb39Sn44", "electron_barrier_eV": 0.47, "hole_barrier_eV": 0.37, "interface_energy_J_per_m2": 0.41, "k_mesh": [4, 2, 1], "largest_force_eV_per_angstrom": 0.052, "relaxation_settled": true, "thickest_mixed_layer_angstrom": 0.0, "contact_atoms": 56, "contact_atoms_over_3.6_angstrom_from_the_semiconductors": 44, "structure_from_the_learned_potential": {"lattice_angstrom": [[0.0, 6.152, 0.0], [-13.075, 0.0, 0.0], [1.101, 3.073, 46.017]], "species": ["Sn", "Sn", "Sn", "Sn", "Sn", "Sn", "Sn", "Sn", "Pd", "Pd", "Pd", "Pd", "Sn", "Sn", "Sn", "Sn", "Sn", "Sn", "Ga", "Sb", "Ga", "Ga", "Sb", "Sb", "Sb", "Al", "Sb", "Sb", "Al", "Al", "Ga", "Sb", "Ga", "Sb", "Ga", "Sb", "Sb", "Al", "Sb", "Al", "Sb", "Al", "Ga", "Sb", "Ga", "Sb", "Ga", "Sb", "Sb", "Al", "Sb", "Al", "Sb", "Al", "Ga", "Sb", "Ga", "Sb", "Ga", "Sb", "Sb", "Al", "Sb", "Al", "Sb", "Al", "Ga", "Sb", "Ga", "Sb", "Ga", "Sb", "Al", "Sb", "Sb", "Al", "Al", "Sb", "Ga", "Sb", "Sb", "Ga", "Ga", "Sb", "Al", "Al", "Sb", "Sb", "Sb", "Al", "Sb", "Sb", "Ga", "Ga", "Sb", "Ga", "Sn", "Sn", "Sn", "Sn", "Sn", "Sn", "Pd", "Pd", "Pd", "Pd", "Sn", "Sn", "Sn", "Sn", "Sn", "Sn", "Sn", "Sn", "Sn", "Sn", "Sn", "Sn", "Sn", "Sn", "Sn", "Sn", "Pd", "Pd", "Pd", "Pd", "Sn", "Sn", "Sn", "Sn", "Sn", "Sn", "Sn", "Sn"], "cartesian_positions_angstrom": [[-0.71, 2.944, -17.685], [-1.757, 6.031, -17.607], [-4.924, 4.897, -17.573], [-7.263, 2.658, -17.538], [-10.582, 1.753, -17.525], [-8.276, 5.791, -17.517], [-11.487, 4.978, -17.333], [-4.071, 1.933, -17.25], [-9.373, 3.722, -16.158], [-12.801, 0.886, -16.103], [-2.709, 4.05, -16.071], [-6.149, 0.612, -16.032], [-1.514, 2.226, -14.597], [-11.39, 2.798, -14.59], [-7.868, 5.179, -14.476], [-0.344, 4.998, -14.444], [-4.631, 5.046, -14.415], [-6.353, 2.661, -14.366], [-8.652, 0.025, -12.084], [-10.935, 1.431, -12.059], [-4.393, 0.031, -11.987], [-0.065, 6.032, -11.968], [-2.164, 1.5, -11.89], [-6.532, 1.595, -11.753], [-8.754, 4.643, -9.876], [-10.871, 3.012, -9.881], [-4.332, 4.66, -9.797], [-13.036, 4.557, -9.788], [-2.176, 3.111, -9.77], [-6.539, 3.2, -9.68], [-8.74, 6.14, -7.646], [-10.887, 1.55, -7.646], [-13.052, 6.146, -7.631], [-2.163, 1.534, -7.627], [-4.35, 6.176, -7.61], [-6.551, 1.533, -7.611], [-8.716, 4.62, -5.448], [-10.896, 3.076, -5.448], [-4.358, 4.62, -5.448], [-6.537, 3.076, -5.448], [0.0, 4.62, -5.448], [-2.179, 3.076, -5.448], [-8.716, 0.0, -3.269], [-10.896, 1.532, -3.269], [-4.358, 0.0, -3.269], [-6.537, 1.532, -3.269], [0.0, 0.0, -3.269], [-2.179, 1.532, -3.269], [-8.716, 4.62, -1.09], [-10.896, 3.076, -1.09], [-4.358, 4.62, -1.09], [-6.537, 3.076, -1.09], [0.0, 4.62, -1.09], [-2.179, 3.076, -1.09], [-8.716, 0.0, 1.09], [-10.896, 1.532, 1.09], [-4.358, 0.0, 1.09], [-6.537, 1.532, 1.09], [0.0, 0.0, 1.09], [-2.179, 1.532, 1.09], [-8.716, 4.62, 3.269], [-10.896, 3.076, 3.269], [-4.358, 4.62, 3.269], [-6.537, 3.076, 3.269], [0.0, 4.62, 3.269], [-2.179, 3.076, 3.269], [-8.716, 0.0, 5.448], [-10.896, 1.532, 5.448], [-4.358, 0.0, 5.448], [-6.537, 1.532, 5.448], [0.0, 0.0, 5.448], [-2.179, 1.532, 5.448], [-2.19, 3.077, 7.61], [-0.002, 4.607, 7.625], [-8.712, 4.61, 7.625], [-10.892, 3.075, 7.621], [-6.538, 3.069, 7.629], [-4.364, 4.615, 7.639], [-13.074, 0.015, 9.784], [-2.197, 1.53, 9.777], [-10.885, 1.526, 9.798], [-8.701, 6.135, 9.809], [-4.384, 6.136, 9.833], [-6.536, 1.54, 9.825], [-2.189, 3.188, 11.853], [-10.902, 3.098, 11.944], [-13.057, 4.65, 11.973], [-8.687, 4.546, 11.966], [-4.404, 4.63, 12.056], [-6.522, 3.001, 12.057], [-2.186, 1.579, 13.928], [-10.888, 1.489, 14.068], [-0.042, 0.023, 14.159], [-8.792, 6.02, 14.146], [-6.589, 1.419, 14.237], [-4.306, 0.014, 14.259], [-2.015, 2.652, 16.54], [-0.274, 5.025, 16.582], [-9.065, 4.986, 16.623], [-3.523, 5.17, 16.651], [-7.032, 2.791, 16.77], [-10.226, 2.204, 16.777], [-1.8, 0.597, 18.196], [-11.417, 4.043, 18.233], [-8.432, 0.87, 18.285], [-5.016, 3.707, 18.34], [-12.786, 1.921, 19.385], [-7.124, 4.958, 19.526], [-3.91, 5.772, 19.706], [-6.222, 1.733, 19.714], [-2.903, 2.641, 19.712], [-0.567, 4.883, 19.732], [-10.475, 6.022, 19.779], [-9.425, 2.933, 19.862], [-6.195, 4.905, 22.508], [-12.689, 4.936, 22.574], [-9.417, 5.883, 22.586], [-2.917, 5.833, 22.578], [-10.426, 2.816, 22.625], [-3.851, 2.764, 22.574], [-7.132, 1.837, 22.586], [-0.577, 1.853, 22.415], [-8.296, 3.839, 24.12], [-1.724, 3.836, 24.071], [-5.008, 0.733, 24.097], [-11.556, 0.791, 24.094], [-10.414, 4.923, 25.632], [-3.839, 4.915, 25.747], [-7.104, 5.833, 25.62], [-0.63, 5.889, 25.568], [-9.461, 1.835, 25.718], [-2.897, 1.85, 25.584], [-6.178, 2.752, 25.623], [-12.706, 2.801, 25.61]]}, "structure_relaxed_in_r2scan": {"lattice_angstrom": [[0.0, 6.152, 0.0], [-13.075, 0.0, 0.0], [1.103, 3.086, 45.885]], "species": ["Sn", "Sn", "Sn", "Sn", "Sn", "Sn", "Sn", "Sn", "Pd", "Pd", "Pd", "Pd", "Sn", "Sn", "Sn", "Sn", "Sn", "Sn", "Ga", "Sb", "Ga", "Ga", "Sb", "Sb", "Sb", "Al", "Sb", "Sb", "Al", "Al", "Ga", "Sb", "Ga", "Sb", "Ga", "Sb", "Sb", "Al", "Sb", "Al", "Sb", "Al", "Ga", "Sb", "Ga", "Sb", "Ga", "Sb", "Sb", "Al", "Sb", "Al", "Sb", "Al", "Ga", "Sb", "Ga", "Sb", "Ga", "Sb", "Sb", "Al", "Sb", "Al", "Sb", "Al", "Ga", "Sb", "Ga", "Sb", "Ga", "Sb", "Al", "Sb", "Sb", "Al", "Al", "Sb", "Ga", "Sb", "Sb", "Ga", "Ga", "Sb", "Al", "Al", "Sb", "Sb", "Sb", "Al", "Sb", "Sb", "Ga", "Ga", "Sb", "Ga", "Sn", "Sn", "Sn", "Sn", "Sn", "Sn", "Pd", "Pd", "Pd", "Pd", "Sn", "Sn", "Sn", "Sn", "Sn", "Sn", "Sn", "Sn", "Sn", "Sn", "Sn", "Sn", "Sn", "Sn", "Sn", "Sn", "Pd", "Pd", "Pd", "Pd", "Sn", "Sn", "Sn", "Sn", "Sn", "Sn", "Sn", "Sn"], "cartesian_positions_angstrom": [[-0.691, 2.944, -17.635], [-1.78, 6.019, -17.593], [-4.94, 4.864, -17.526], [-7.295, 2.648, -17.519], [-10.559, 1.73, -17.5], [-8.265, 5.802, -17.523], [-11.48, 4.958, -17.392], [-4.059, 1.896, -17.26], [-9.383, 3.736, -16.141], [-12.788, 0.861, -16.105], [-2.697, 4.033, -16.044], [-6.159, 0.61, -16.011], [-1.49, 2.2, -14.597], [-11.394, 2.776, -14.6], [-7.894, 5.2, -14.476], [-0.362, 4.989, -14.45], [-4.628, 5.066, -14.426], [-6.38, 2.678, -14.362], [-8.66, 0.021, -12.071], [-10.941, 1.436, -12.057], [-4.394, 0.022, -11.998], [-0.068, 6.034, -11.978], [-2.17, 1.5, -11.894], [-6.535, 1.575, -11.762], [-8.748, 4.641, -9.866], [-10.877, 3.015, -9.877], [-4.34, 4.67, -9.796], [-13.038, 4.573, -9.788], [-2.179, 3.123, -9.777], [-6.535, 3.185, -9.69], [-8.738, 6.14, -7.647], [-10.888, 1.541, -7.642], [-13.055, 6.146, -7.634], [-2.165, 1.531, -7.629], [-4.349, 6.177, -7.612], [-6.55, 1.526, -7.606], [-8.716, 4.62, -5.448], [-10.896, 3.076, -5.448], [-4.358, 4.62, -5.448], [-6.537, 3.076, -5.448], [0.0, 4.62, -5.448], [-2.179, 3.076, -5.448], [-8.716, 0.0, -3.269], [-10.896, 1.532, -3.269], [-4.358, 0.0, -3.269], [-6.537, 1.532, -3.269], [0.0, 0.0, -3.269], [-2.179, 1.532, -3.269], [-8.716, 4.62, -1.09], [-10.896, 3.076, -1.09], [-4.358, 4.62, -1.09], [-6.537, 3.076, -1.09], [0.0, 4.62, -1.09], [-2.179, 3.076, -1.09], [-8.716, 0.0, 1.09], [-10.896, 1.532, 1.09], [-4.358, 0.0, 1.09], [-6.537, 1.532, 1.09], [0.0, 0.0, 1.09], [-2.179, 1.532, 1.09], [-8.716, 4.62, 3.269], [-10.896, 3.076, 3.269], [-4.358, 4.62, 3.269], [-6.537, 3.076, 3.269], [0.0, 4.62, 3.269], [-2.179, 3.076, 3.269], [-8.716, 0.0, 5.448], [-10.896, 1.532, 5.448], [-4.358, 0.0, 5.448], [-6.537, 1.532, 5.448], [0.0, 0.0, 5.448], [-2.179, 1.532, 5.448], [-2.187, 3.08, 7.615], [-0.0, 4.621, 7.63], [-8.714, 4.626, 7.63], [-10.891, 3.077, 7.631], [-6.538, 3.073, 7.637], [-4.364, 4.626, 7.64], [-13.072, 0.023, 9.796], [-2.195, 1.532, 9.783], [-10.888, 1.531, 9.816], [-8.704, 6.144, 9.822], [-4.381, 6.143, 9.839], [-6.536, 1.537, 9.832], [-2.183, 3.178, 11.877], [-10.904, 3.114, 11.972], [-13.065, 4.668, 11.984], [-8.69, 4.569, 11.98], [-4.396, 4.638, 12.056], [-6.527, 3.012, 12.066], [-2.186, 1.574, 13.957], [-10.898, 1.49, 14.094], [-0.05, 0.012, 14.193], [-8.794, 6.023, 14.177], [-6.595, 1.433, 14.248], [-4.315, 0.019, 14.261], [-2.051, 2.676, 16.567], [-0.267, 5.057, 16.626], [-9.067, 4.976, 16.656], [-3.536, 5.219, 16.676], [-7.02, 2.772, 16.801], [-10.21, 2.179, 16.807], [-1.807, 0.61, 18.213], [-11.401, 4.031, 18.235], [-8.414, 0.863, 18.309], [-4.993, 3.72, 18.338], [-12.768, 1.895, 19.438], [-7.084, 4.96, 19.58], [-3.892, 5.791, 19.749], [-6.193, 1.73, 19.717], [-2.916, 2.65, 19.741], [-0.569, 4.866, 19.734], [-10.488, 6.016, 19.772], [-9.388, 2.952, 19.84], [-6.195, 4.878, 22.506], [-12.68, 4.872, 22.55], [-9.427, 5.883, 22.554], [-2.91, 5.886, 22.579], [-10.424, 2.813, 22.583], [-3.885, 2.803, 22.573], [-7.148, 1.767, 22.56], [-0.597, 1.835, 22.442], [-8.291, 3.822, 24.066], [-1.753, 3.842, 24.043], [-5.021, 0.744, 24.072], [-11.564, 0.768, 24.05], [-10.432, 4.848, 25.551], [-3.848, 4.912, 25.666], [-7.133, 5.869, 25.54], [-0.649, 5.905, 25.524], [-9.443, 1.787, 25.614], [-2.885, 1.809, 25.543], [-6.147, 2.824, 25.542], [-12.7, 2.81, 25.536]]}}, {"contact_face": "(010)", "contact_strains_percent": [1.6, -5.2], "area_angstrom2": 80.4, "formula": "Al18Ga21Pd12Sb39Sn45", "electron_barrier_eV": 0.46, "hole_barrier_eV": 0.39, "interface_energy_J_per_m2": 0.44, "k_mesh": [4, 2, 1], "largest_force_eV_per_angstrom": 0.061, "relaxation_settled": true, "thickest_mixed_layer_angstrom": 0.0, "contact_atoms": 57, "contact_atoms_over_3.6_angstrom_from_the_semiconductors": 44, "structure_from_the_learned_potential": {"lattice_angstrom": [[0.0, 6.152, 0.0], [-13.075, 0.0, 0.0], [5.358, -3.053, 46.181]], "species": ["Sn", "Sn", "Sn", "Sn", "Sn", "Sn", "Sn", "Sn", "Pd", "Pd", "Pd", "Pd", "Sn", "Sn", "Sn", "Sn", "Sn", "Sn", "Sn", "Ga", "Ga", "Sb", "Ga", "Sb", "Sb", "Sb", "Al", "Sb", "Sb", "Al", "Al", "Ga", "Sb", "Ga", "Sb", "Ga", "Sb", "Sb", "Al", "Sb", "Al", "Sb", "Al", "Ga", "Sb", "Ga", "Sb", "Ga", "Sb", "Sb", "Al", "Sb", "Al", "Sb", "Al", "Ga", "Sb", "Ga", "Sb", "Ga", "Sb", "Sb", "Al", "Sb", "Al", "Sb", "Al", "Ga", "Sb", "Ga", "Sb", "Ga", "Sb", "Al", "Sb", "Sb", "Al", "Al", "Sb", "Ga", "Sb", "Ga", "Sb", "Ga", "Sb", "Al", "Al", "Sb", "Sb", "Sb", "Al", "Sb", "Sb", "Ga", "Ga", "Sb", "Ga", "Sn", "Sn", "Sn", "Sn", "Sn", "Sn", "Pd", "Pd", "Pd", "Pd", "Sn", "Sn", "Sn", "Sn", "Sn", "Sn", "Sn", "Sn", "Sn", "Sn", "Sn", "Sn", "Sn", "Sn", "Sn", "Sn", "Pd", "Pd", "Pd", "Pd", "Sn", "Sn", "Sn", "Sn", "Sn", "Sn", "Sn", "Sn"], "cartesian_positions_angstrom": [[-5.012, 2.755, -17.806], [-6.016, 5.888, -17.75], [-2.786, 4.822, -17.777], [-1.751, 1.699, -17.707], [-9.24, 4.786, -17.634], [-12.514, 5.736, -17.623], [-11.596, 2.584, -17.525], [-8.328, 1.821, -17.406], [-0.708, 3.75, -16.298], [-3.912, 0.695, -16.235], [-6.985, 3.922, -16.185], [-10.397, 0.538, -16.086], [-5.892, 1.981, -14.716], [-2.074, 5.507, -14.713], [-2.747, 2.621, -14.6], [-12.035, 5.066, -14.531], [-8.786, 5.042, -14.462], [-10.433, 2.589, -14.394], [-5.083, 4.962, -14.416], [-12.988, 6.125, -12.15], [-8.685, 6.163, -11.986], [-2.214, 1.422, -12.004], [-4.491, 6.066, -11.943], [-6.539, 1.586, -11.896], [-10.856, 1.548, -11.802], [-0.018, 4.633, -9.899], [-2.162, 3.047, -9.859], [-8.693, 4.652, -9.792], [-4.335, 4.571, -9.776], [-6.54, 3.117, -9.736], [-10.886, 3.165, -9.724], [-0.012, 6.131, -7.659], [-2.162, 1.55, -7.648], [-4.333, 6.158, -7.621], [-10.91, 1.539, -7.619], [-8.72, 6.174, -7.609], [-6.527, 1.525, -7.613], [-8.716, 4.62, -5.448], [-10.896, 3.076, -5.448], [-4.358, 4.62, -5.448], [-6.537, 3.076, -5.448], [0.0, 4.62, -5.448], [-2.179, 3.076, -5.448], [-8.716, 0.0, -3.269], [-10.896, 1.532, -3.269], [-4.358, 0.0, -3.269], [-6.537, 1.532, -3.269], [0.0, 0.0, -3.269], [-2.179, 1.532, -3.269], [-8.716, 4.62, -1.09], [-10.896, 3.076, -1.09], [-4.358, 4.62, -1.09], [-6.537, 3.076, -1.09], [0.0, 4.62, -1.09], [-2.179, 3.076, -1.09], [-8.716, 0.0, 1.09], [-10.896, 1.532, 1.09], [-4.358, 0.0, 1.09], [-6.537, 1.532, 1.09], [0.0, 0.0, 1.09], [-2.179, 1.532, 1.09], [-8.716, 4.62, 3.269], [-10.896, 3.076, 3.269], [-4.358, 4.62, 3.269], [-6.537, 3.076, 3.269], [0.0, 4.62, 3.269], [-2.179, 3.076, 3.269], [-8.716, 0.0, 5.448], [-10.896, 1.532, 5.448], [-4.358, 0.0, 5.448], [-6.537, 1.532, 5.448], [0.0, 0.0, 5.448], [-2.179, 1.532, 5.448], [-2.191, 3.076, 7.61], [-0.004, 4.606, 7.624], [-8.714, 4.61, 7.624], [-10.893, 3.074, 7.621], [-6.539, 3.068, 7.629], [-4.366, 4.614, 7.638], [-13.076, 0.015, 9.783], [-2.199, 1.529, 9.777], [-8.704, 6.134, 9.81], [-10.888, 1.525, 9.798], [-4.386, 6.135, 9.833], [-6.538, 1.539, 9.825], [-2.192, 3.19, 11.852], [-10.905, 3.098, 11.946], [-13.06, 4.651, 11.972], [-8.692, 4.547, 11.968], [-4.407, 4.63, 12.055], [-6.527, 3.002, 12.056], [-2.19, 1.582, 13.925], [-10.894, 1.49, 14.071], [-0.047, 0.022, 14.159], [-8.797, 6.021, 14.147], [-6.594, 1.419, 14.234], [-4.309, 0.018, 14.254], [-2.029, 2.647, 16.542], [-0.288, 5.019, 16.58], [-9.066, 4.988, 16.625], [-3.529, 5.166, 16.644], [-7.028, 2.796, 16.766], [-10.227, 2.207, 16.78], [-1.81, 0.593, 18.196], [-11.435, 4.032, 18.239], [-8.43, 0.872, 18.287], [-5.011, 3.706, 18.339], [-12.786, 1.93, 19.406], [-7.122, 4.975, 19.532], [-3.916, 5.77, 19.705], [-6.224, 1.752, 19.719], [-2.911, 2.632, 19.719], [-0.573, 4.891, 19.729], [-10.479, 6.015, 19.782], [-9.415, 2.931, 19.872], [-2.891, 1.772, 22.592], [-9.403, 1.755, 22.606], [-0.613, 5.795, 22.584], [-7.114, 5.742, 22.53], [-12.717, 2.682, 22.443], [-6.157, 2.69, 22.592], [-3.871, 4.851, 22.596], [-10.418, 4.851, 22.575], [-1.751, 3.782, 24.099], [-8.276, 3.79, 24.127], [-5.008, 0.689, 24.131], [-11.562, 0.731, 24.091], [-2.926, 5.724, 25.762], [-9.421, 5.811, 25.623], [-0.636, 1.773, 25.615], [-7.123, 1.785, 25.651], [-3.867, 2.686, 25.67], [-10.434, 2.748, 25.599], [-12.708, 4.848, 25.582], [-6.162, 4.871, 25.714]]}, "structure_relaxed_in_r2scan": {"lattice_angstrom": [[0.0, 6.152, 0.0], [-13.075, 0.0, 0.0], [5.376, -3.003, 46.054]], "species": ["Sn", "Sn", "Sn", "Sn", "Sn", "Sn", "Sn", "Sn", "Pd", "Pd", "Pd", "Pd", "Sn", "Sn", "Sn", "Sn", "Sn", "Sn", "Sn", "Ga", "Ga", "Sb", "Ga", "Sb", "Sb", "Sb", "Al", "Sb", "Sb", "Al", "Al", "Ga", "Sb", "Ga", "Sb", "Ga", "Sb", "Sb", "Al", "Sb", "Al", "Sb", "Al", "Ga", "Sb", "Ga", "Sb", "Ga", "Sb", "Sb", "Al", "Sb", "Al", "Sb", "Al", "Ga", "Sb", "Ga", "Sb", "Ga", "Sb", "Sb", "Al", "Sb", "Al", "Sb", "Al", "Ga", "Sb", "Ga", "Sb", "Ga", "Sb", "Al", "Sb", "Sb", "Al", "Al", "Sb", "Ga", "Sb", "Ga", "Sb", "Ga", "Sb", "Al", "Al", "Sb", "Sb", "Sb", "Al", "Sb", "Sb", "Ga", "Ga", "Sb", "Ga", "Sn", "Sn", "Sn", "Sn", "Sn", "Sn", "Pd", "Pd", "Pd", "Pd", "Sn", "Sn", "Sn", "Sn", "Sn", "Sn", "Sn", "Sn", "Sn", "Sn", "Sn", "Sn", "Sn", "Sn", "Sn", "Sn", "Pd", "Pd", "Pd", "Pd", "Sn", "Sn", "Sn", "Sn", "Sn", "Sn", "Sn", "Sn"], "cartesian_positions_angstrom": [[-5.03, 2.788, -17.78], [-6.063, 5.895, -17.741], [-2.805, 4.796, -17.755], [-1.732, 1.659, -17.654], [-9.277, 4.733, -17.601], [-12.545, 5.764, -17.624], [-11.61, 2.598, -17.474], [-8.324, 1.781, -17.402], [-0.728, 3.757, -16.283], [-3.954, 0.686, -16.241], [-6.995, 3.904, -16.17], [-10.412, 0.522, -16.079], [-5.861, 1.986, -14.73], [-2.09, 5.521, -14.736], [-2.736, 2.621, -14.618], [-12.063, 5.072, -14.535], [-8.808, 5.041, -14.488], [-10.47, 2.578, -14.396], [-5.075, 4.946, -14.409], [-12.978, 6.121, -12.127], [-8.673, 6.146, -12.013], [-2.205, 1.432, -12.009], [-4.473, 6.069, -11.947], [-6.53, 1.589, -11.917], [-10.847, 1.526, -11.8], [-0.004, 4.634, -9.878], [-2.159, 3.056, -9.854], [-8.689, 4.664, -9.795], [-4.332, 4.588, -9.771], [-6.536, 3.125, -9.745], [-10.871, 3.156, -9.729], [-0.008, 6.136, -7.654], [-2.162, 1.544, -7.645], [-4.334, 6.161, -7.62], [-10.905, 1.533, -7.615], [-8.715, 6.174, -7.612], [-6.526, 1.523, -7.618], [-8.716, 4.62, -5.448], [-10.896, 3.076, -5.448], [-4.358, 4.62, -5.448], [-6.537, 3.076, -5.448], [0.0, 4.62, -5.448], [-2.179, 3.076, -5.448], [-8.716, 0.0, -3.269], [-10.896, 1.532, -3.269], [-4.358, 0.0, -3.269], [-6.537, 1.532, -3.269], [0.0, 0.0, -3.269], [-2.179, 1.532, -3.269], [-8.716, 4.62, -1.09], [-10.896, 3.076, -1.09], [-4.358, 4.62, -1.09], [-6.537, 3.076, -1.09], [0.0, 4.62, -1.09], [-2.179, 3.076, -1.09], [-8.716, 0.0, 1.09], [-10.896, 1.532, 1.09], [-4.358, 0.0, 1.09], [-6.537, 1.532, 1.09], [0.0, 0.0, 1.09], [-2.179, 1.532, 1.09], [-8.716, 4.62, 3.269], [-10.896, 3.076, 3.269], [-4.358, 4.62, 3.269], [-6.537, 3.076, 3.269], [0.0, 4.62, 3.269], [-2.179, 3.076, 3.269], [-8.716, 0.0, 5.448], [-10.896, 1.532, 5.448], [-4.358, 0.0, 5.448], [-6.537, 1.532, 5.448], [0.0, 0.0, 5.448], [-2.179, 1.532, 5.448], [-2.188, 3.078, 7.615], [-0.001, 4.618, 7.627], [-8.714, 4.625, 7.628], [-10.89, 3.076, 7.63], [-6.538, 3.072, 7.637], [-4.364, 4.624, 7.636], [-13.073, 0.02, 9.792], [-2.197, 1.526, 9.779], [-8.705, 6.139, 9.821], [-10.888, 1.526, 9.81], [-4.383, 6.138, 9.836], [-6.537, 1.533, 9.829], [-2.181, 3.173, 11.872], [-10.905, 3.106, 11.966], [-13.062, 4.661, 11.975], [-8.694, 4.564, 11.975], [-4.396, 4.628, 12.046], [-6.531, 3.009, 12.061], [-2.189, 1.558, 13.945], [-10.896, 1.481, 14.087], [-0.044, 0.003, 14.184], [-8.792, 6.009, 14.18], [-6.599, 1.422, 14.234], [-4.317, 0.009, 14.248], [-2.052, 2.654, 16.548], [-0.282, 5.022, 16.608], [-9.051, 4.975, 16.663], [-3.552, 5.192, 16.658], [-7.01, 2.75, 16.792], [-10.222, 2.175, 16.8], [-1.818, 0.581, 18.2], [-11.399, 4.035, 18.224], [-8.413, 0.865, 18.317], [-5.014, 3.725, 18.342], [-12.772, 1.912, 19.378], [-7.094, 4.981, 19.593], [-3.92, 5.773, 19.742], [-6.206, 1.753, 19.732], [-2.945, 2.605, 19.714], [-0.555, 4.868, 19.725], [-10.498, 6.019, 19.788], [-9.392, 2.943, 19.855], [-2.886, 1.76, 22.574], [-9.415, 1.752, 22.601], [-0.618, 5.819, 22.559], [-7.136, 5.781, 22.539], [-12.713, 2.71, 22.449], [-6.158, 2.719, 22.592], [-3.887, 4.841, 22.605], [-10.42, 4.838, 22.562], [-1.746, 3.795, 24.085], [-8.276, 3.791, 24.114], [-5.016, 0.701, 24.121], [-11.559, 0.732, 24.093], [-2.942, 5.755, 25.69], [-9.413, 5.835, 25.578], [-0.666, 1.728, 25.543], [-7.13, 1.765, 25.604], [-3.89, 2.73, 25.617], [-10.454, 2.795, 25.546], [-12.701, 4.813, 25.544], [-6.188, 4.876, 25.67]]}}, {"contact_face": "(021)", "contact_strains_percent": [1.2, -5.6], "area_angstrom2": 107.2, "formula": "Al24Ga28Pd15Sb52Sn53", "electron_barrier_eV": 0.51, "hole_barrier_eV": 0.34, "interface_energy_J_per_m2": 0.5, "k_mesh": [4, 2, 1], "largest_force_eV_per_angstrom": 0.083, "relaxation_settled": true, "thickest_mixed_layer_angstrom": 0.0, "contact_atoms": 68, "contact_atoms_over_3.6_angstrom_from_the_semiconductors": 50, "structure_from_the_learned_potential": {"lattice_angstrom": [[-8.716, 0.0, 0.0], [-4.358, -12.304, 0.0], [0.698, 5.309, 43.785]], "species": ["Sn", "Sn", "Sn", "Sn", "Pd", "Pd", "Sn", "Sn", "Sn", "Sn", "Sn", "Sn", "Sn", "Pd", "Pd", "Sn", "Pd", "Sn", "Sn", "Sn", "Ga", "Sb", "Ga", "Sb", "Sb", "Ga", "Ga", "Sb", "Sb", "Sb", "Al", "Al", "Al", "Sb", "Sb", "Al", "Ga", "Ga", "Sb", "Sb", "Sb", "Ga", "Sb", "Ga", "Sb", "Al", "Sb", "Al", "Sb", "Al", "Sb", "Al", "Ga", "Sb", "Ga", "Sb", "Ga", "Sb", "Ga", "Sb", "Sb", "Al", "Sb", "Al", "Sb", "Al", "Sb", "Al", "Ga", "Sb", "Ga", "Sb", "Ga", "Sb", "Ga", "Sb", "Sb", "Al", "Sb", "Al", "Sb", "Al", "Sb", "Al", "Ga", "Sb", "Ga", "Sb", "Ga", "Sb", "Ga", "Sb", "Sb", "Sb", "Sb", "Sb", "Al", "Al", "Al", "Al", "Ga", "Ga", "Ga", "Sb", "Ga", "Sb", "Sb", "Sb", "Sb", "Al", "Sb", "Sb", "Al", "Sb", "Al", "Al", "Ga", "Sb", "Ga", "Ga", "Ga", "Sb", "Sb", "Sb", "Sn", "Sn", "Sn", "Pd", "Sn", "Sn", "Sn", "Pd", "Sn", "Sn", "Sn", "Sn", "Pd", "Pd", "Sn", "Sn", "Sn", "Sn", "Sn", "Sn", "Sn", "Sn", "Pd", "Pd", "Sn", "Sn", "Sn", "Sn", "Sn", "Sn", "Sn", "Sn", "Pd", "Pd", "Sn", "Sn", "Sn", "Sn", "Sn", "Sn", "Sn", "Sn", "Pd", "Pd", "Sn", "Sn", "Sn", "Sn"], "cartesian_positions_angstrom": [[-0.962, -1.397, -16.915], [-7.611, -7.566, -16.775], [-11.134, -8.82, -16.79], [-4.511, -2.877, -16.762], [-4.9, -7.79, -16.355], [-6.94, -1.616, -16.337], [-7.859, -4.283, -16.106], [-9.605, -11.713, -16.078], [-2.437, -5.758, -15.948], [-5.986, -10.38, -15.923], [-5.427, -5.588, -14.849], [-12.468, -12.098, -14.629], [-2.84, -1.075, -14.56], [-3.455, -3.732, -14.422], [-10.799, -9.883, -14.364], [-8.798, -8.182, -14.132], [-8.043, -10.894, -14.003], [-9.441, -3.02, -13.808], [-5.83, -2.32, -13.803], [-4.264, -8.451, -13.691], [-4.673, -0.26, -12.255], [-6.22, -10.201, -12.24], [-8.804, -6.322, -12.101], [-2.311, -4.76, -12.029], [-6.628, -4.703, -12.01], [-4.459, -6.36, -11.913], [-4.383, -12.143, -11.961], [-10.85, -10.686, -11.855], [-4.333, -1.542, -9.909], [-8.76, -1.552, -9.913], [-2.202, -3.138, -9.881], [-6.544, -3.07, -9.86], [-6.525, -9.176, -9.791], [-8.684, -7.633, -9.771], [-4.331, -7.697, -9.637], [-10.834, -9.164, -9.68], [-0.022, -0.042, -7.67], [-4.351, -0.039, -7.665], [-6.547, -10.786, -7.66], [-6.537, -4.57, -7.641], [-2.165, -4.584, -7.634], [-8.704, -6.114, -7.596], [-10.895, -10.821, -7.61], [-4.353, -6.086, -7.559], [-8.716, -7.684, -5.448], [-10.896, -9.228, -5.448], [-4.358, -7.684, -5.448], [-6.537, -9.228, -5.448], [-4.358, -1.532, -5.448], [-6.537, -3.076, -5.448], [-8.716, -1.532, -5.448], [-2.179, -3.076, -5.448], [-8.716, -6.152, -3.269], [-10.896, -10.772, -3.269], [-4.358, -6.152, -3.269], [-6.537, -10.772, -3.269], [-4.358, 0.0, -3.269], [-6.537, -4.62, -3.269], [0.0, 0.0, -3.269], [-2.179, -4.62, -3.269], [-8.716, -7.684, -1.09], [-10.896, -9.228, -1.09], [-4.358, -7.684, -1.09], [-6.537, -9.228, -1.09], [-4.358, -1.532, -1.09], [-6.537, -3.076, -1.09], [-8.716, -1.532, -1.09], [-2.179, -3.076, -1.09], [-8.716, -6.152, 1.09], [-10.896, -10.772, 1.09], [-4.358, -6.152, 1.09], [-6.537, -10.772, 1.09], [-4.358, 0.0, 1.09], [-6.537, -4.62, 1.09], [0.0, 0.0, 1.09], [-2.179, -4.62, 1.09], [-8.716, -7.684, 3.269], [-10.896, -9.228, 3.269], [-4.358, -7.684, 3.269], [-6.537, -9.228, 3.269], [-4.358, -1.532, 3.269], [-6.537, -3.076, 3.269], [-8.716, -1.532, 3.269], [-2.179, -3.076, 3.269], [-8.716, -6.152, 5.448], [-10.896, -10.772, 5.448], [-4.358, -6.152, 5.448], [-6.537, -10.772, 5.448], [-4.358, 0.0, 5.448], [-6.537, -4.62, 5.448], [0.0, 0.0, 5.448], [-2.179, -4.62, 5.448], [-4.362, -7.704, 7.612], [-8.728, -1.544, 7.618], [-8.713, -7.695, 7.623], [-4.352, -1.546, 7.627], [-6.542, -3.072, 7.619], [-10.892, -9.237, 7.62], [-2.182, -3.099, 7.642], [-6.542, -9.249, 7.648], [-4.382, -6.146, 9.765], [-8.708, -6.147, 9.791], [-0.014, -0.009, 9.793], [-10.886, -10.802, 9.776], [-4.334, -0.025, 9.817], [-6.54, -4.59, 9.808], [-2.187, -4.631, 9.838], [-6.538, -10.761, 9.861], [-4.401, -7.724, 11.905], [-10.913, -9.189, 11.887], [-8.718, -7.695, 11.962], [-8.731, -1.543, 11.968], [-6.536, -3.054, 11.999], [-4.324, -1.556, 12.016], [-2.165, -3.114, 12.044], [-6.564, -9.281, 12.105], [-4.314, -6.143, 14.003], [-10.939, -10.841, 13.956], [-8.665, -12.216, 14.104], [-8.643, -6.186, 14.151], [-0.094, -0.036, 14.176], [-6.505, -4.583, 14.185], [-2.124, -4.588, 14.309], [-6.52, -10.658, 14.435], [-8.831, -1.978, 16.098], [-4.197, -7.707, 16.268], [-8.124, -7.764, 16.277], [-6.498, -3.215, 16.456], [-4.977, -0.908, 16.498], [-10.643, -9.595, 16.486], [-3.881, -3.881, 16.62], [-6.187, -9.49, 16.878], [-4.467, -11.443, 17.76], [-2.413, -1.311, 17.879], [-6.651, -5.492, 17.907], [-10.156, -6.947, 18.28], [-10.494, -11.582, 18.358], [-3.977, -5.886, 18.5], [-8.287, -9.94, 18.782], [-6.976, -1.925, 18.744], [-5.059, -8.361, 19.063], [-1.945, -3.97, 19.044], [-4.844, -3.764, 20.246], [-11.401, -9.855, 20.237], [-8.299, -5.359, 20.419], [-6.189, -11.553, 20.396], [-9.415, -8.0, 20.697], [-2.757, -1.88, 20.689], [-3.101, -6.624, 21.115], [-5.043, -0.374, 20.711], [-8.754, -1.946, 21.121], [-6.781, -8.087, 21.332], [-2.349, -3.937, 22.532], [-8.912, -10.146, 22.469], [-5.899, -5.408, 22.607], [-12.433, -11.574, 22.535], [-8.316, -4.066, 22.902], [-6.172, -10.252, 22.969], [-9.313, -6.694, 23.214], [-2.71, -0.592, 23.234], [-6.287, -2.008, 23.196], [-4.208, -8.298, 23.376], [-9.186, -2.097, 24.672], [-7.126, -8.239, 24.701], [-4.205, -3.704, 24.936], [-10.72, -9.83, 24.892], [-5.169, -6.306, 25.148], [-7.253, -0.164, 25.117], [-7.524, -4.884, 25.469], [-5.297, -11.082, 25.452], [-4.536, -0.363, 25.623], [-2.461, -6.437, 25.535]]}, "structure_relaxed_in_r2scan": {"lattice_angstrom": [[-8.716, 0.0, 0.0], [-4.358, -12.304, 0.0], [0.633, 5.424, 43.81]], "species": ["Sn", "Sn", "Sn", "Sn", "Pd", "Pd", "Sn", "Sn", "Sn", "Sn", "Sn", "Sn", "Sn", "Pd", "Pd", "Sn", "Pd", "Sn", "Sn", "Sn", "Ga", "Sb", "Ga", "Sb", "Sb", "Ga", "Ga", "Sb", "Sb", "Sb", "Al", "Al", "Al", "Sb", "Sb", "Al", "Ga", "Ga", "Sb", "Sb", "Sb", "Ga", "Sb", "Ga", "Sb", "Al", "Sb", "Al", "Sb", "Al", "Sb", "Al", "Ga", "Sb", "Ga", "Sb", "Ga", "Sb", "Ga", "Sb", "Sb", "Al", "Sb", "Al", "Sb", "Al", "Sb", "Al", "Ga", "Sb", "Ga", "Sb", "Ga", "Sb", "Ga", "Sb", "Sb", "Al", "Sb", "Al", "Sb", "Al", "Sb", "Al", "Ga", "Sb", "Ga", "Sb", "Ga", "Sb", "Ga", "Sb", "Sb", "Sb", "Sb", "Sb", "Al", "Al", "Al", "Al", "Ga", "Ga", "Ga", "Sb", "Ga", "Sb", "Sb", "Sb", "Sb", "Al", "Sb", "Sb", "Al", "Sb", "Al", "Al", "Ga", "Sb", "Ga", "Ga", "Ga", "Sb", "Sb", "Sb", "Sn", "Sn", "Sn", "Pd", "Sn", "Sn", "Sn", "Pd", "Sn", "Sn", "Sn", "Sn", "Pd", "Pd", "Sn", "Sn", "Sn", "Sn", "Sn", "Sn", "Sn", "Sn", "Pd", "Pd", "Sn", "Sn", "Sn", "Sn", "Sn", "Sn", "Sn", "Sn", "Pd", "Pd", "Sn", "Sn", "Sn", "Sn", "Sn", "Sn", "Sn", "Sn", "Pd", "Pd", "Sn", "Sn", "Sn", "Sn"], "cartesian_positions_angstrom": [[-0.963, -1.468, -16.884], [-7.564, -7.614, -16.783], [-11.145, -8.968, -16.894], [-4.522, -2.942, -16.743], [-4.849, -7.842, -16.407], [-6.924, -1.664, -16.28], [-7.853, -4.332, -16.109], [-9.608, -11.736, -16.093], [-2.429, -5.955, -15.898], [-5.969, -10.425, -15.959], [-5.388, -5.656, -14.93], [-12.477, -12.158, -14.596], [-2.836, -1.102, -14.523], [-3.421, -3.802, -14.42], [-10.847, -9.893, -14.385], [-8.952, -8.038, -14.228], [-8.069, -10.901, -14.042], [-9.414, -2.99, -13.765], [-5.802, -2.34, -13.754], [-4.306, -8.441, -13.708], [-4.686, -0.262, -12.263], [-6.247, -10.201, -12.268], [-8.814, -6.305, -12.114], [-2.314, -4.754, -12.014], [-6.629, -4.653, -11.957], [-4.48, -6.33, -11.946], [-4.388, -12.095, -11.927], [-10.84, -10.667, -11.859], [-4.334, -1.518, -9.899], [-8.771, -1.525, -9.891], [-2.206, -3.128, -9.876], [-6.553, -3.044, -9.814], [-6.523, -9.179, -9.795], [-8.668, -7.611, -9.773], [-4.341, -7.673, -9.652], [-10.828, -9.136, -9.692], [-0.022, -0.024, -7.661], [-4.353, -0.029, -7.661], [-6.55, -10.783, -7.653], [-6.533, -4.576, -7.623], [-2.162, -4.588, -7.631], [-8.7, -6.111, -7.597], [-10.894, -10.806, -7.618], [-4.347, -6.087, -7.562], [-8.716, -7.684, -5.448], [-10.896, -9.228, -5.448], [-4.358, -7.684, -5.448], [-6.537, -9.228, -5.448], [-4.358, -1.532, -5.448], [-6.537, -3.076, -5.448], [-8.716, -1.532, -5.448], [-2.179, -3.076, -5.448], [-8.716, -6.152, -3.269], [-10.896, -10.772, -3.269], [-4.358, -6.152, -3.269], [-6.537, -10.772, -3.269], [-4.358, 0.0, -3.269], [-6.537, -4.62, -3.269], [0.0, 0.0, -3.269], [-2.179, -4.62, -3.269], [-8.716, -7.684, -1.09], [-10.896, -9.228, -1.09], [-4.358, -7.684, -1.09], [-6.537, -9.228, -1.09], [-4.358, -1.532, -1.09], [-6.537, -3.076, -1.09], [-8.716, -1.532, -1.09], [-2.179, -3.076, -1.09], [-8.716, -6.152, 1.09], [-10.896, -10.772, 1.09], [-4.358, -6.152, 1.09], [-6.537, -10.772, 1.09], [-4.358, 0.0, 1.09], [-6.537, -4.62, 1.09], [0.0, 0.0, 1.09], [-2.179, -4.62, 1.09], [-8.716, -7.684, 3.269], [-10.896, -9.228, 3.269], [-4.358, -7.684, 3.269], [-6.537, -9.228, 3.269], [-4.358, -1.532, 3.269], [-6.537, -3.076, 3.269], [-8.716, -1.532, 3.269], [-2.179, -3.076, 3.269], [-8.716, -6.152, 5.448], [-10.896, -10.772, 5.448], [-4.358, -6.152, 5.448], [-6.537, -10.772, 5.448], [-4.358, 0.0, 5.448], [-6.537, -4.62, 5.448], [0.0, 0.0, 5.448], [-2.179, -4.62, 5.448], [-4.361, -7.695, 7.61], [-8.727, -1.535, 7.62], [-8.711, -7.687, 7.621], [-4.354, -1.538, 7.625], [-6.541, -3.069, 7.623], [-10.89, -9.232, 7.624], [-2.181, -3.09, 7.642], [-6.54, -9.242, 7.65], [-4.379, -6.148, 9.765], [-8.705, -6.152, 9.793], [-0.014, -0.008, 9.798], [-10.888, -10.807, 9.782], [-4.337, -0.022, 9.812], [-6.54, -4.603, 9.805], [-2.183, -4.642, 9.829], [-6.542, -10.772, 9.861], [-4.398, -7.726, 11.899], [-10.908, -9.194, 11.901], [-8.712, -7.69, 11.965], [-8.724, -1.53, 11.981], [-6.53, -3.053, 11.993], [-4.32, -1.547, 12.004], [-2.158, -3.108, 12.024], [-6.559, -9.288, 12.109], [-4.322, -6.163, 14.01], [-10.922, -10.858, 13.975], [-8.652, -12.244, 14.11], [-8.652, -6.2, 14.166], [-0.084, -0.055, 14.231], [-6.506, -4.608, 14.159], [-2.128, -4.6, 14.278], [-6.52, -10.668, 14.442], [-8.882, -2.076, 16.09], [-4.211, -7.695, 16.255], [-8.064, -7.715, 16.305], [-6.489, -3.23, 16.416], [-4.957, -0.921, 16.518], [-10.649, -9.584, 16.495], [-3.87, -3.878, 16.607], [-6.184, -9.501, 16.875], [-4.5, -11.46, 17.82], [-2.398, -1.296, 17.869], [-6.599, -5.488, 17.936], [-10.161, -6.969, 18.251], [-10.494, -11.585, 18.342], [-3.947, -5.862, 18.482], [-8.286, -9.927, 18.795], [-7.009, -1.916, 18.68], [-5.037, -8.333, 19.047], [-1.912, -3.978, 19.04], [-4.836, -3.741, 20.258], [-11.403, -9.863, 20.24], [-8.307, -5.366, 20.421], [-6.23, -11.55, 20.445], [-9.414, -8.009, 20.655], [-2.736, -1.881, 20.647], [-3.089, -6.613, 21.102], [-5.068, -0.355, 20.726], [-8.725, -1.932, 21.121], [-6.78, -8.109, 21.302], [-2.36, -3.907, 22.52], [-8.927, -10.145, 22.454], [-5.916, -5.448, 22.585], [-12.434, -11.572, 22.551], [-8.317, -4.054, 22.897], [-6.189, -10.24, 23.002], [-9.301, -6.668, 23.182], [-2.714, -0.584, 23.238], [-6.299, -1.958, 23.218], [-4.202, -8.297, 23.393], [-9.178, -2.086, 24.677], [-7.14, -8.254, 24.703], [-4.21, -3.691, 24.924], [-10.685, -9.836, 24.915], [-5.171, -6.305, 25.12], [-7.281, -0.119, 25.121], [-7.505, -4.841, 25.478], [-5.361, -11.085, 25.525], [-4.56, -0.3, 25.614], [-2.473, -6.475, 25.504]]}}, {"contact_face": "(110)", "contact_strains_percent": [-1.3, -4.4], "area_angstrom2": 80.4, "formula": "Al21Ga18Pd10Sb39Sn36", "electron_barrier_eV": 0.5, "hole_barrier_eV": 0.35, "interface_energy_J_per_m2": 0.51, "k_mesh": [4, 2, 1], "largest_force_eV_per_angstrom": 0.077, "relaxation_settled": true, "thickest_mixed_layer_angstrom": 0.0, "contact_atoms": 46, "contact_atoms_over_3.6_angstrom_from_the_semiconductors": 30, "structure_from_the_learned_potential": {"lattice_angstrom": [[0.0, 6.152, 0.0], [-13.075, 0.0, 0.0], [2.969, -0.004, 41.924]], "species": ["Sn", "Sn", "Pd", "Pd", "Sn", "Sn", "Sn", "Sn", "Pd", "Sn", "Sn", "Sn", "Sn", "Pd", "Al", "Sb", "Al", "Al", "Sb", "Sb", "Sb", "Sb", "Sb", "Ga", "Ga", "Ga", "Al", "Al", "Sb", "Al", "Sb", "Sb", "Sb", "Sb", "Sb", "Ga", "Ga", "Ga", "Sb", "Al", "Sb", "Al", "Sb", "Al", "Ga", "Sb", "Ga", "Sb", "Ga", "Sb", "Sb", "Al", "Sb", "Al", "Sb", "Al", "Ga", "Sb", "Ga", "Sb", "Ga", "Sb", "Sb", "Al", "Sb", "Al", "Sb", "Al", "Ga", "Sb", "Ga", "Sb", "Ga", "Sb", "Sb", "Sb", "Sb", "Al", "Al", "Al", "Ga", "Ga", "Ga", "Sb", "Sb", "Sb", "Sb", "Sb", "Al", "Sb", "Al", "Al", "Pd", "Sn", "Sn", "Sn", "Sn", "Pd", "Sn", "Sn", "Sn", "Sn", "Pd", "Pd", "Sn", "Sn", "Sn", "Sn", "Sn", "Sn", "Sn", "Sn", "Sn", "Sn", "Pd", "Pd", "Sn", "Sn", "Sn", "Sn", "Sn", "Sn", "Sn", "Sn"], "cartesian_positions_angstrom": [[-2.655, 1.33, -19.122], [-9.105, 1.545, -18.7], [-7.34, 5.664, -19.084], [-0.79, 5.508, -19.13], [-9.653, 4.579, -17.89], [-3.109, 4.353, -17.817], [-6.331, 3.712, -17.406], [0.056, 3.456, -17.442], [-2.136, 2.115, -16.581], [-7.001, 0.519, -16.347], [-10.489, 0.737, -15.973], [-0.283, 0.204, -16.369], [-4.058, 0.416, -16.005], [-8.602, 2.717, -16.128], [-2.211, 2.916, -14.281], [-8.79, 4.946, -14.272], [-10.731, 3.04, -14.298], [-6.687, 3.153, -14.403], [0.005, 4.471, -14.111], [-4.358, 4.538, -13.997], [-2.174, 1.488, -12.015], [-6.532, 1.618, -12.106], [-10.895, 1.599, -12.012], [0.035, 6.126, -11.996], [-4.39, 6.156, -11.906], [-8.708, 0.098, -11.89], [-2.174, 3.071, -9.85], [-6.527, 3.08, -9.856], [-8.706, 4.618, -9.8], [-10.904, 3.096, -9.803], [0.001, 4.628, -9.792], [-4.361, 4.619, -9.755], [-2.178, 1.557, -7.643], [-6.539, 1.555, -7.655], [-10.89, 1.544, -7.634], [-8.709, 6.161, -7.619], [-0.006, 6.166, -7.616], [-4.358, 6.173, -7.601], [-8.716, 4.62, -5.448], [-10.896, 3.076, -5.448], [-4.358, 4.62, -5.448], [-6.537, 3.076, -5.448], [0.0, 4.62, -5.448], [-2.179, 3.076, -5.448], [-8.716, 0.0, -3.269], [-10.896, 1.532, -3.269], [-4.358, 0.0, -3.269], [-6.537, 1.532, -3.269], [0.0, 0.0, -3.269], [-2.179, 1.532, -3.269], [-8.716, 4.62, -1.09], [-10.896, 3.076, -1.09], [-4.358, 4.62, -1.09], [-6.537, 3.076, -1.09], [0.0, 4.62, -1.09], [-2.179, 3.076, -1.09], [-8.716, 0.0, 1.09], [-10.896, 1.532, 1.09], [-4.358, 0.0, 1.09], [-6.537, 1.532, 1.09], [0.0, 0.0, 1.09], [-2.179, 1.532, 1.09], [-8.716, 4.62, 3.269], [-10.896, 3.076, 3.269], [-4.358, 4.62, 3.269], [-6.537, 3.076, 3.269], [0.0, 4.62, 3.269], [-2.179, 3.076, 3.269], [-8.716, 0.0, 5.448], [-10.896, 1.532, 5.448], [-4.358, 0.0, 5.448], [-6.537, 1.532, 5.448], [0.0, 0.0, 5.448], [-2.179, 1.532, 5.448], [-4.349, 4.589, 7.586], [-0.009, 4.596, 7.619], [-8.711, 4.606, 7.617], [-10.884, 3.079, 7.62], [-2.185, 3.048, 7.656], [-6.54, 3.043, 7.657], [-13.076, 0.078, 9.706], [-4.321, 6.13, 9.733], [-8.741, 6.104, 9.818], [-10.886, 1.575, 9.827], [-2.176, 1.592, 9.915], [-6.534, 1.468, 9.834], [-4.341, 4.514, 11.825], [-8.709, 4.456, 11.937], [-2.01, 3.132, 12.203], [-12.989, 4.936, 12.09], [-11.05, 3.027, 12.101], [-6.5, 2.899, 12.095], [-0.108, 2.711, 13.936], [-4.633, 0.396, 13.824], [-8.42, 0.2, 14.188], [-11.288, 0.739, 13.785], [-1.698, 0.512, 14.166], [-6.555, 2.098, 14.393], [-2.353, 3.705, 15.235], [-8.741, 3.45, 15.266], [-5.585, 4.334, 15.637], [-12.119, 4.568, 15.701], [-7.894, 5.509, 16.943], [-1.345, 5.661, 16.911], [-12.656, 1.538, 16.514], [-6.033, 1.334, 16.944], [-3.143, 1.535, 17.245], [-9.764, 1.377, 17.282], [-3.714, 4.59, 18.099], [-10.218, 4.445, 18.085], [-0.567, 3.649, 18.646], [-7.087, 3.558, 18.714], [-1.049, 0.528, 19.554], [-7.568, 0.438, 19.574], [-2.854, 2.578, 19.872], [-9.392, 2.467, 19.867], [-4.666, 0.531, 20.195], [-11.22, 0.439, 20.168], [-5.144, 3.648, 21.096], [-11.701, 3.551, 21.027], [-2.005, 4.594, 21.645], [-8.58, 4.446, 21.653], [-2.578, 1.539, 22.507], [-9.03, 1.381, 22.46]]}, "structure_relaxed_in_r2scan": {"lattice_angstrom": [[0.0, 6.152, 0.0], [-13.075, 0.0, 0.0], [2.835, 0.001, 41.884]], "species": ["Sn", "Sn", "Pd", "Pd", "Sn", "Sn", "Sn", "Sn", "Pd", "Sn", "Sn", "Sn", "Sn", "Pd", "Al", "Sb", "Al", "Al", "Sb", "Sb", "Sb", "Sb", "Sb", "Ga", "Ga", "Ga", "Al", "Al", "Sb", "Al", "Sb", "Sb", "Sb", "Sb", "Sb", "Ga", "Ga", "Ga", "Sb", "Al", "Sb", "Al", "Sb", "Al", "Ga", "Sb", "Ga", "Sb", "Ga", "Sb", "Sb", "Al", "Sb", "Al", "Sb", "Al", "Ga", "Sb", "Ga", "Sb", "Ga", "Sb", "Sb", "Al", "Sb", "Al", "Sb", "Al", "Ga", "Sb", "Ga", "Sb", "Ga", "Sb", "Sb", "Sb", "Sb", "Al", "Al", "Al", "Ga", "Ga", "Ga", "Sb", "Sb", "Sb", "Sb", "Sb", "Al", "Sb", "Al", "Al", "Pd", "Sn", "Sn", "Sn", "Sn", "Pd", "Sn", "Sn", "Sn", "Sn", "Pd", "Pd", "Sn", "Sn", "Sn", "Sn", "Sn", "Sn", "Sn", "Sn", "Sn", "Sn", "Pd", "Pd", "Sn", "Sn", "Sn", "Sn", "Sn", "Sn", "Sn", "Sn"], "cartesian_positions_angstrom": [[-2.567, 1.318, -19.092], [-9.042, 1.533, -18.63], [-7.301, 5.63, -19.09], [-0.724, 5.485, -19.114], [-9.594, 4.555, -17.918], [-3.096, 4.436, -17.799], [-6.277, 3.712, -17.348], [0.023, 3.428, -17.489], [-2.158, 2.18, -16.545], [-6.985, 0.506, -16.327], [-10.564, 0.749, -15.991], [-0.343, 0.199, -16.404], [-4.063, 0.477, -15.932], [-8.616, 2.707, -16.077], [-2.279, 2.932, -14.242], [-8.833, 4.943, -14.329], [-10.762, 3.002, -14.314], [-6.678, 3.126, -14.411], [-0.024, 4.457, -14.157], [-4.403, 4.574, -13.964], [-2.187, 1.477, -12.0], [-6.556, 1.612, -12.101], [-10.899, 1.577, -12.016], [0.028, 6.115, -12.026], [-4.408, 6.169, -11.873], [-8.714, 0.07, -11.907], [-2.175, 3.07, -9.84], [-6.541, 3.08, -9.844], [-8.72, 4.618, -9.8], [-10.907, 3.085, -9.806], [-0.001, 4.629, -9.809], [-4.369, 4.616, -9.744], [-2.179, 1.542, -7.635], [-6.542, 1.538, -7.648], [-10.898, 1.531, -7.631], [-8.716, 6.158, -7.621], [-0.007, 6.155, -7.625], [-4.359, 6.166, -7.598], [-8.716, 4.62, -5.448], [-10.896, 3.076, -5.448], [-4.358, 4.62, -5.448], [-6.537, 3.076, -5.448], [0.0, 4.62, -5.448], [-2.179, 3.076, -5.448], [-8.716, 0.0, -3.269], [-10.896, 1.532, -3.269], [-4.358, 0.0, -3.269], [-6.537, 1.532, -3.269], [0.0, 0.0, -3.269], [-2.179, 1.532, -3.269], [-8.716, 4.62, -1.09], [-10.896, 3.076, -1.09], [-4.358, 4.62, -1.09], [-6.537, 3.076, -1.09], [0.0, 4.62, -1.09], [-2.179, 3.076, -1.09], [-8.716, 0.0, 1.09], [-10.896, 1.532, 1.09], [-4.358, 0.0, 1.09], [-6.537, 1.532, 1.09], [0.0, 0.0, 1.09], [-2.179, 1.532, 1.09], [-8.716, 4.62, 3.269], [-10.896, 3.076, 3.269], [-4.358, 4.62, 3.269], [-6.537, 3.076, 3.269], [0.0, 4.62, 3.269], [-2.179, 3.076, 3.269], [-8.716, 0.0, 5.448], [-10.896, 1.532, 5.448], [-4.358, 0.0, 5.448], [-6.537, 1.532, 5.448], [0.0, 0.0, 5.448], [-2.179, 1.532, 5.448], [-4.345, 4.596, 7.579], [0.005, 4.608, 7.623], [-8.712, 4.622, 7.63], [-10.88, 3.078, 7.627], [-2.17, 3.061, 7.655], [-6.542, 3.053, 7.658], [-13.068, 0.058, 9.732], [-4.299, 6.151, 9.708], [-8.735, 6.104, 9.85], [-10.883, 1.567, 9.835], [-2.152, 1.598, 9.919], [-6.52, 1.465, 9.826], [-4.292, 4.551, 11.796], [-8.679, 4.452, 11.983], [-2.012, 3.104, 12.234], [-12.946, 4.938, 12.159], [-11.013, 2.995, 12.133], [-6.431, 2.92, 12.071], [-0.062, 2.702, 13.898], [-4.607, 0.454, 13.764], [-8.332, 0.197, 14.231], [-11.185, 0.743, 13.809], [-1.687, 0.5, 14.163], [-6.506, 2.166, 14.376], [-2.389, 3.709, 15.186], [-8.679, 3.432, 15.318], [-5.559, 4.421, 15.642], [-12.13, 4.541, 15.747], [-7.914, 5.487, 16.949], [-1.341, 5.626, 16.922], [-12.672, 1.524, 16.453], [-6.063, 1.314, 16.923], [-3.137, 1.541, 17.22], [-9.745, 1.4, 17.282], [-3.701, 4.601, 18.091], [-10.252, 4.493, 18.117], [-0.58, 3.596, 18.652], [-7.108, 3.518, 18.726], [-1.072, 0.498, 19.536], [-7.6, 0.437, 19.541], [-2.888, 2.556, 19.863], [-9.425, 2.481, 19.863], [-4.702, 0.5, 20.183], [-11.251, 0.436, 20.178], [-5.197, 3.596, 21.069], [-11.744, 3.516, 20.995], [-2.086, 4.608, 21.63], [-8.613, 4.501, 21.598], [-2.659, 1.546, 22.514], [-9.127, 1.401, 22.445]]}}], "notes_on_the_results": {"notes": ["the search could add or remove atoms at the chemical potentials given, as if from a reservoir, and the interface energy includes what that gained; had the two crystals been their only source, with pure elements left over or the alloy's proportions shifted, the same cells would give 0.53 J/m², or less if those elements reacted in turn"]}, "run_times": ["structure search with the learned potential PET-MAD, 7 runs (122 to 172 atoms): 605 to 1,194 s each on 16 vCPUs (AMD EPYC).", "r²SCAN relaxation in our DFT code, 3 runs (124 to 135 atoms): 178 to 241 s each on 16 vCPUs (AMD EPYC, Intel Xeon).", "r²SCAN single point in our DFT code (134 atoms): 821 s on 16 vCPUs (AMD EPYC).", "r²SCAN single point in our DFT code, 2 runs (124 to 135 atoms): 174 to 216 s each on 16 vCPUs (AMD EPYC, Intel Xeon).", "r²SCAN relaxation in our DFT code (172 atoms): 178 s on 60 vCPUs (Intel Xeon).", "r²SCAN single point in our DFT code (172 atoms): 148 s on 60 vCPUs (Intel Xeon)."]}